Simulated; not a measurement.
{"formula": "La2AgAl4Ge3", "space_group": "P-4m2", "property": "Bader charges", "method": {"name": "r²SCAN, with Bader's analysis of the density", "program": "our DFT code", "known_error": "In our tests on over 100 crystals, our DFT code's and VASP's mean charges of an element differed by 0.01 e in the median, and by about 0.3 e at most, in perchlorates, where our DFT code's match a calculation with all the electrons."}, "notes": ["Sites are numbered by element in the order of the structure's list, and are given only where an element's atoms differ by 0.05 e or more.", "A Bader charge is not an oxidation state: in a salt it's usually smaller, and in an alloy it also counts how the atoms share the space.", "Our own script averages the atoms' charges, and gives any maximum of the density on a bond between two like atoms of a non-metal or metalloid to those atoms.", "Electrons between the atoms, as in an electride, count as an atom's unless the density has a maximum there."], "values": {"mean_charges_e": {"La": 1.36, "Ag": -1.24, "Al": 1.1, "Ge": -1.96}, "charges_of_unlike_sites_e": {"Al1": 1.19, "Al2": 1.22, "Al3": 0.99, "Ge1": -1.44, "Ge2": -2.22}, "mean_basin_volumes_Å3": {"La": 23.6, "Ag": 24.1, "Al": 12.3, "Ge": 29.0}}, "structure": {"cell": {"a": 4.311, "c": 11.176}, "sites": [["La", "2g", 0, 0.5, 0.2462], ["Ag", "1a", 0, 0, 0], ["Al", "1c", 0.5, 0.5, 0.5], ["Al", "1d", 0, 0, 0.5], ["Al", "2g", 0, 0.5, 0.8697], ["Ge", "1b", 0.5, 0.5, 0], ["Ge", "2g", 0, 0.5, 0.6376]], "relaxed_in": "r²SCAN", "starting_structure": "a calculated one from the Alexandria database"}, "ground_state": {"method": "r²SCAN", "program": "our DFT code", "energy_above_hull_meV_per_atom": 135, "magnetic_order": "none"}, "run_times": {"this_property": ["Our DFT code, r²SCAN single point with Bader charges (10 atoms, 384 k-points): 59 s on 4 vCPUs (Intel Xeon)."]}}